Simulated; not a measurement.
{"formula": "Sc3(SeO3)4F", "space_group": "P6_3", "property": "refractive index and optical absorption", "method": {"name": "r²SCAN by independent particles, moved to HSE06's gap, without excitons, local fields, phonons or spin–orbit coupling", "program": "dft", "known_error": "In our tests on 54 crystals with direct gaps over 1.2 eV, it missed the refractive index measured below the gap by 3% on average, while Abbe numbers were about a quarter too high, and absorption near the edge was often only half the measured."}, "notes": ["Coordinates of k are in the reciprocal axes of the conventional cell.", "The remaining notes are on the crystal's structure and ground state.", "The gap in r²SCAN is typically 20 to 30% too narrow, by our tests."], "values": {"refractive_index_at_long_wavelengths": 1.88, "electronic_permittivity": 3.53, "refractive_index_at_589_nm": 1.91, "refractive_index_at_589_nm_by_polarisation": {"across c": 1.9, "along c": 1.94}, "birefringence_at_long_wavelengths": 0.042, "birefringence_at_589_nm": 0.044, "abbe_number": 38, "onset_of_direct_absorption_at_1_per_μm_eV": 5.88, "onset_above_band_gap_eV": 0.06, "onset_of_direct_absorption_at_10_per_μm_eV": 5.91, "direct_absorption_at_589_nm_per_μm": 0, "efficiency_of_an_ideal_solar_cell_0.5_μm_thick_by_direct_absorption_percent": 0.0}, "structure": {"cell": {"a": 9.66, "c": 6.783}, "sites": [["Sc", "6c", 0.0685, 0.5287, 0], ["Se", "2b", "1/3", "2/3", 0.599], ["Se", "6c", 0.1402, 0.3003, 0.2828], ["O", "6c", 0.0767, 0.719, 0.4577], ["O", "6c", 0.0984, 0.4551, 0.2926], ["O", "6c", 0.1107, 0.7553, 0.0685], ["O", "6c", 0.1544, 0.5378, 0.7103], ["F", "2b", "1/3", "2/3", 0.0327]], "relaxed_in": "r²SCAN", "starting_structure": "a guess, made by putting other elements into another crystal's structure, and relaxing or resizing it with learned potentials"}, "ground_state": {"method": "r²SCAN", "program": "dft", "energy_above_hull_meV_per_atom": 1, "magnetic_order": "none"}, "notes_on_the_results": {"notes": ["Every transition is moved up by 1.21 eV, which makes the least direct gap 5.88 eV, as in HSE06. The band gap in HSE06 is 5.81 eV, and without phonons nothing is absorbed between the two.", "The transition across r²SCAN's least direct gap, at a point near k = (0.2, 0.13, 0), is weak: its Kane energy 2|p|²/m is 0.32 eV, as a mean over polarisations (0.43 across c and 0.09 along c). Several states lie at each end, and the Kane energy is summed over those at one end. The first transition at that point whose mean Kane energy is 1 eV or more lies 1.05 eV higher. But absorption is strong just above that gap, so the transition across the least direct gap doesn't describe the edge.", "Up to 13 eV, the mean ε₂, smoothed by 0.1 eV, has a peak of 5.4 at 7.9 eV.", "The onsets share the error of HSE06's gap. In our tests on crystals other than halides to which it gave 4 to 6 eV, HSE06 missed 14 measured band gaps by 0.4 eV on average, nearly always too narrow, and 28 edges of absorption by as much, either way."]}, "run_times": {"this_property": ["HSE06 single point with band energies, 2 runs (40 atoms, 12 k-points): 47 s (bands at 1 k-point) and 85 s (bands at 5 k-points) on 16 vCPUs (AMD EPYC).", "r²SCAN single point with independent-particle optics (40 atoms, 36 k-points, 324 bands, k·p interpolation between the k-points): 3.3 min on 4 vCPUs (AMD EPYC).", "r²SCAN single point with independent-particle optics (40 atoms, 36 k-points, 1 k-point for the optics, 105 empty bands): 99 s on 4 vCPUs (AMD EPYC).", "Together these used 55 vCPU-minutes."]}}